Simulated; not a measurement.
{"formula": "Ni2ZrIn", "space_group": "Fm-3m", "property": "shifts of the vibrations at Γ with pressure", "method": {"name": "harmonic modes at Γ, from force constants by perturbation theory in r²SCAN, in cells with 2% less and more volume, with the shape and atoms relaxed", "program": "The DFT code, with our own scripts for the modes and their slopes", "known_error": "In our only test on a metal, Sb, the slope was nearly twice the measured one, while in 14 insulators without moments, half of 62 measured slopes, all under 10 cm⁻¹ per GPa, were met within 0.4."}, "notes": ["A Grüneisen parameter is −d ln ν/d ln V, and a slope is that times the frequency over the bulk modulus, both at zero pressure and 0 K.", "In our tests, two codes' Grüneisen parameters differed by up to 0.15 for lines above 170 cm⁻¹, and mostly by up to 0.4 for those from 90 to 150, and none under 90 was compared. For a line near 90 cm⁻¹ that pressure softens fast, they were −5.9 and −4.4.", "In our tests on 20 non-magnetic metals in r²SCAN, 1.5 times the k-points along each axis changed the highest line's Grüneisen parameter by 3% or less in 18, and by 10 and 14% in the other two.", "The k-points can move a metal's low modes far: in our tests a denser mesh raised one by half in one metal, and made a large imaginary one real in another."], "caution": "Some of these results are doubtful; see the notes after them.", "values": {"highest_mode_slope_cm-1_per_GPa": 2.6, "highest_mode_gruneisen_parameter": 1.97, "least_gruneisen_parameter_of_modes_from_50_cm-1": 1.97, "modes": [{"frequency_cm-1": 89, "symmetry": "T2g", "allowed_in": "Raman", "gruneisen_parameter": 5.1, "slope_cm-1_per_GPa": 3.0, "kinetic_energy_and_motion": "Ni 100%"}, {"frequency_cm-1": 180, "symmetry": "T1u", "allowed_in": "infrared", "gruneisen_parameter": 2.01, "slope_cm-1_per_GPa": 2.4, "kinetic_energy_and_motion": "In 62%, Ni 33%"}, {"frequency_cm-1": 202, "symmetry": "T1u", "allowed_in": "infrared", "gruneisen_parameter": 1.97, "slope_cm-1_per_GPa": 2.6, "kinetic_energy_and_motion": "Zr 66%, Ni 31%"}], "bulk_modulus_GPa": 153}, "structure": {"cell": {"a": 6.269}, "sites": [["Ni", "8c", 0.25, 0.25, 0.25], ["Zr", "4a", 0, 0, 0], ["In", "4b", 0.5, 0.5, 0.5]], "relaxed_in": "r²SCAN", "starting_structure": "a calculated one from the Materials Project"}, "ground_state": {"method": "r²SCAN", "program": "dft", "energy_above_hull_meV_per_atom": 1, "magnetic_order": "none"}, "notes_on_the_results": {"notes": ["If it's really a metal, free electrons largely hide the infrared lines.", "A separate calculation of its harmonic spectrum, by frozen waves, found no imaginary mode at its own wavevectors."]}, "run_times": {"this_property": ["r²SCAN relaxation in a fixed cell, 3 runs (4 atoms, 15×15×15 k-mesh, 1 step): 11 to 13 s each on 4 vCPUs (Intel Xeon), summing to 36 s.", "r²SCAN DFPT Γ-point phonons with their ground state, 3 runs (4 atoms, 15×15×15 k-mesh): 2.1 to 3.0 min each on 16 vCPUs (Intel Xeon), summing to 7.9 min.", "Together these used 2.1 vCPU-hours."]}}